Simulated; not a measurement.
{"formula": "Pd6Au3Al", "space_group": "P2_1/m", "property": "relaxed structure and formation energy", "method": {"name": "r²SCAN", "program": "dft", "known_error": "On alloys and other crystals with few anions or none in our tests, it missed measured formation enthalpies by 0.05 eV per atom and volumes by 1.5% on average. Its competing phases and elements may have used any of our builds. Put on one zero, their energies agreed within 0.13 meV per atom in nine of ten, but about one magnetic run in fifty ended in another state."}, "notes": ["A learned potential took the relaxation's first steps, and DFT finished it. No distortion of lower symmetry was looked for, except any that an order of spins or orbitals brings, so the crystal may be unstable against one.", "The values with spin–orbit coupling rest on a further run, with no atom moved. All the others leave it out.", "The hull is built from a list of measured and predicted phases of these elements, in the same method. Most of those were relaxed by a learned potential and then loosely by DFT, which in a few left the potential's cell as it was.", "In our tests the cohesive energies of 22 transition metals missed by 0.4 eV per atom on average, and a compound carries its elements' errors in proportion.", "The states at the Fermi level are averaged over about 0.1 eV.", "A label such as Pd1 counts that element's sites, in the structure's order.", "The formation energy is relative to fcc Pd (ferromagnetic in r²SCAN, unlike the real metal; the moments lower that metal by about 10 meV per Pd atom), fcc Au and fcc Al.", "Our list of phases has no other structure of this formula, so none was compared."], "structure": {"cell": {"a": 8.529, "b": 4.073, "c": 8.965, "beta": 94.15}, "sites": [["Pd", "2e", 0.0456, 0.25, 0.3899], ["Pd", "2e", 0.154, 0.25, 0.6908], ["Pd", "2e", 0.2151, 0.25, 0.9904], ["Pd", "2e", 0.4509, 0.25, 0.5991], ["Pd", "2e", 0.6578, 0.25, 0.1995], ["Pd", "2e", 0.8792, 0.25, 0.8265], ["Au", "2e", 0.3438, 0.25, 0.2898], ["Au", "2e", 0.5537, 0.25, 0.9034], ["Au", "2e", 0.7533, 0.25, 0.5076], ["Al", "2e", 0.9382, 0.25, 0.1202]], "relaxed_in": "r²SCAN", "before_relaxation": {"source": "a calculated one from the Alexandria database", "space_group": "P2_1/m", "cell": {"a": 8.654, "b": 4.089, "c": 9.057, "beta": 93.89}, "sites": [["Pd", "2e", 0.045, 0.25, 0.3903], ["Pd", "2e", 0.1542, 0.25, 0.6906], ["Pd", "2e", 0.2158, 0.25, 0.9896], ["Pd", "2e", 0.4509, 0.25, 0.599], ["Pd", "2e", 0.657, 0.25, 0.2006], ["Pd", "2e", 0.8803, 0.25, 0.827], ["Au", "2e", 0.3427, 0.25, 0.2891], ["Au", "2e", 0.5544, 0.25, 0.9039], ["Au", "2e", 0.7535, 0.25, 0.5086], ["Al", "2e", 0.9375, 0.25, 0.121]]}}, "values": {"formation_energy_eV_per_atom": -0.326, "energy_above_hull_meV_per_atom": 1, "cohesive_energy_eV_per_atom": 4.17, "band_gap_eV": 0.0, "states_at_fermi_level_per_eV_per_atom": 0.49, "unenhanced_sommerfeld_coefficient_mJ_per_K2_per_mol_of_atoms": 1.15, "density_g_per_cm3": 13.43, "volume_Å3_per_atom": 15.53, "magnetic_order": "none", "formation_energy_with_spin_orbit_eV_per_atom": -0.33, "band_gap_with_spin_orbit_eV": 0.0, "states_at_fermi_level_with_spin_orbit_per_eV_per_atom": 0.49, "dimensions_of_bonding": 3, "is_polar": false, "nearest_neighbours_Å": {"Pd–Al": 2.52, "Pd–Pd": 2.7, "Pd–Au": 2.74}, "neighbours": {"Pd1": "1 Al at 2.52 Å, 7 Pd at 2.72 to 2.98 Å and 4 Au (1 at 2.76 and 3 at 2.78 Å) [cuboctahedron]", "Pd2": "8 Pd at 2.70 to 2.79 Å, 2 Al at 2.80 Å and 2 Au at 2.85 Å [cuboctahedron]", "Pd3 and Pd6": "3 Al at 2.58 to 2.71 Å, 5 Pd at 2.70 to 2.92 Å and 4 Au at 2.83 to 3.05 Å", "Pd4": "5 Pd (1 at 2.72, 2 at 2.87 and 2 at 2.92 Å) and 7 Au at 2.76 to 2.86 Å [cuboctahedron]", "Pd5": "1 Al at 2.54 Å, 6 Pd (2 at 2.73, 2 at 2.91 and 2 at 2.92 Å) and 5 Au at 2.74 to 2.85 Å [cuboctahedron]", "Au1": "8 Pd at 2.76 to 2.93 Å and 4 Au (2 at 2.85 and 2 at 2.89 Å) [cuboctahedron]", "Au2": "8 Pd at 2.74 to 3.05 Å and 4 Au (2 at 2.85 and 2 at 2.87 Å) [cuboctahedron]", "Au3": "10 Pd at 2.76 to 2.98 Å and 2 Au at 2.89 Å [cuboctahedron]", "Al": "10 Pd at 2.52 to 2.80 Å"}, "shortest_distances_of_other_pairs_Å": {"Al–Al": 3.2, "Au–Al": 3.68}, "lowest_mixture_of_other_formulas": [{"formula": "PdAu", "space_group": "I4_1/amd", "share_of_atoms": 0.6, "formation_energy_eV_per_atom": -0.111, "structure_is_from": "our own calculations"}, {"formula": "Pd13Al5", "space_group": "C2/m", "share_of_atoms": 0.3, "formation_energy_eV_per_atom": -0.714, "structure_is_by_analogy": true}, {"formula": "Pd5Al", "space_group": "Pnma", "share_of_atoms": 0.1, "formation_energy_eV_per_atom": -0.463, "structure_is_from": "the Materials Project"}], "energy_above_that_mixture_meV_per_atom": 1}, "notes_on_the_results": {"notes": ["The relaxed crystal is itself among the listed phases, one from Alexandria.", "No lower state came from starting with parallel spins."]}, "run_times": {"relaxation_and_ground_state": ["The learned potential PET-MAD, first guess at the structure, which DFT may not use (20 atoms): 8 s on 4 vCPUs (AMD EPYC).", "r²SCAN single point (20 atoms, 36 k-points, spin-polarised): 35 s on 4 vCPUs (Intel Xeon).", "r²SCAN single point, 4 runs (20 atoms): from 12 s (108 k-points, light settings) to 29 s (108 k-points, spin-polarised, light settings) on 16 vCPUs (Intel Xeon), summing to 90 s.", "r²SCAN relaxation (20 atoms, 140 k-points, 5 steps): 36 s on 16 vCPUs (Intel Xeon).", "r²SCAN single point with band energies (20 atoms, 150 k-points, bands at 226 k-points): 51 s on 16 vCPUs (Intel Xeon).", "r²SCAN single point with density of states (20 atoms, 72 k-points, 576-point k-mesh for the density of states): 24 s on 16 vCPUs (Intel Xeon).", "r²SCAN+SOC single point with density of states (20 atoms, 72 k-points, 576-point k-mesh for the density of states): 1.7 min on 16 vCPUs (Intel Xeon).", "Together these used 83 vCPU-minutes."]}}